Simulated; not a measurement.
{"formula": "K2ReH9", "space_group": "P-62m", "property": "the band gap as a Kohn–Sham gap plus an explicit derivative discontinuity", "method": {"name": "the GLLB-SC potential, starting from the crystal as relaxed in r²SCAN", "program": "GPAW 26.7.0", "run_in": "GLLB-SC", "in_general": "Kuisma and colleagues' potential (2010) models exact exchange, and jumps when an electron is added. It runs self-consistently on the ground state's structure, in any antiferromagnetic order, without spin–orbit coupling. Against measured gaps (Tran and Blaha's list, 2017), at measured cells, ours err by 0.35 eV without bias for 29 common s–p semiconductors. They average 0.8 eV too high for 19 wide-gap insulators, and 0.9 too low for four copper(I) compounds. GPAW gives the levels and the discontinuity, and our own scripts find the band edges. Any check in JDFTx uses pseudopotentials from an atomic solver of our own, since it can't read GPAW's files."}, "values": {"band_gap_in_GLLB-SC_in_eV": 8.87, "excess_of_the_least_direct_gap_over_the_band_gap_in_GLLB-SC_in_eV": 0.18}, "structure": {"cell": {"a": 9.508, "c": 5.516}, "sites": [["K", "3f", 0.408, 0, 0], ["K", "3g", 0.7372, 0, 0.5], ["Re", "1a", 0, 0, 0], ["Re", "2d", "1/3", "2/3", 0.5], ["H", "3f", 0.8241, 0, 0], ["H", "6i", 0.1271, 0, 0.2155], ["H", "6k", 0.1435, 0.51, 0.5], ["H", "12l", 0.2228, 0.6909, 0.2786]], "relaxed_in": "r²SCAN", "starting_structure": "a measured one from the Crystallography Open Database"}, "notes_on_the_results": {"notes": ["Band gap in GLLB-SC, by GPAW, on the structure that r²SCAN gave: 8.87 eV, indirect, from A to a point near k = (0.2, 0.2, 0). The least direct gap is 9.05 eV, at a point near k = (0.48, 0, 0.28). Here k is in the reciprocal axes of the conventional cell.", "The Kohn–Sham levels lie 6.21 eV apart, and the derivative discontinuity raises the empty ones by 2.66 eV.", "Band gap in r²SCAN itself, by our DFT code in the ground state: 5.66 eV, indirect, from L to K."]}, "run_times": {"this_calculation": ["GPAW, GLLB-SC ground state and band-edge search (36 atoms, 36 k-points): 13 min on 16 vCPUs (AMD EPYC)."]}}